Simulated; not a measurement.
{"material": "Al on diamond(110)", "family": "contacts to diamond", "design": {"semiconductor": "diamond", "face": "(110)", "contact": "Al", "termination": null}, "name": "Al on diamond(110)", "semiconductor": "diamond", "semiconductor_face": "(110)", "contact": "Al", "contact_structure": "fcc", "contact_space_group": "Fm-3m", "spin": "none, so any magnetic order is left out", "terminating_element": null, "segregated_element": null, "method": "Periodic cells of alternating semiconductor and contact, each with two interfaces and its own orientation of the contact, which takes the strain. The learned potential PET-MAD chose each cell's endings and arrangement. Our DFT code then relaxed all but the semiconductor's middle in r²SCAN (PAW, 480 eV). A barrier joins r²SCAN's Fermi level to the bulk's HSE06 band edges through the electrostatic potential in that middle, with spin–orbit coupling in the valence edge. It and the interface energy are means of the cell's two interfaces. The interface energy is against the bulk semiconductor and the strained contact, whose strain energy is the learned potential's, at the chemical potentials given, and against the pure element for any added atoms. A relaxation has settled once its forces are under 0.12 eV/Å and the next step promises under 0.03 eV, or once they are under 0.35 eV/Å and two steps have gained under 0.03 eV.", "check_against_measurements": {"summary": "This method failed its comparison with measurements on such contacts. Against published hole barriers of 38 contacts on bare or terminated diamond, it was 0.62 eV off (root mean square), and 0.31 eV too high on average. The difference between two contacts or terminations was 0.66 eV off, which ties with the 0.67 eV of predicting none. Compounds and interface energies are unchecked. That comparison came before terminated faces were made to keep their order, and a rerun of most of those cases was no better. The calculated gap is 5.30 eV, against a measured 5.47 (as quoted by Baumann and Nemanich, Journal of Applied Physics 83, 2072, 1998). So these values are this method's, and aren't known to be a real contact's.", "properties": {}}, "notes": ["every interface is clean and at 0 K; the search lets the outer 3 to 4 Å of each crystal mix, which for a reactive metal can take up most or all of the contact, as that may be only 11 Å thick", "the search is short and can miss the lowest arrangement, and the barriers have no image lowering or band bending", "the k-mesh is shifted to leave out the zone's centre, so states at a band's very edge aren't sampled; a negative barrier means that the Fermi level lies in the band, and its size is rough", "VASP supplied the band edges' small steps from the k-mesh to the true extrema, and the spin–orbit shift"], "electron_barrier_eV": 4.37, "hole_barrier_eV": 0.92, "hse06_band_gap_eV": 5.3, "interface_energy_J_per_m2": 2.98, "values_are": "means over the cells", "cells_without_a_result": 0, "barrier_standard_error_eV": 0.1, "barrier_standard_error_is": "from the 0.14 eV by which such a contact's cells usually scatter", "chemical_potentials_against_the_elements_eV": {"C": 0.0, "Al": 0.0}, "cells": [{"contact_face": "(111)", "contact_strains_percent": [3.0, 0.9], "area_angstrom2": 35.9, "formula": "C96Al28", "electron_barrier_eV": 4.46, "hole_barrier_eV": 0.84, "interface_energy_J_per_m2": 2.82, "k_mesh": [6, 4, 1], "largest_force_eV_per_angstrom": 0.304, "relaxation_settled": true, "thickest_mixed_layer_angstrom": 0.0, "contact_atoms": 28, "contact_atoms_over_3.6_angstrom_from_the_semiconductors": 20, "structure_from_the_learned_potential": {"lattice_angstrom": [[-5.035, 0.0, 0.0], [-2.518, -7.121, 0.0], [-2.697, -0.741, 28.046]], "species": ["Al", "Al", "Al", "Al", "Al", "Al", "Al", "Al", "Al", "C", "C", "C", "C", "C", "C", "C", "C", "C", "C", "C", "C", "C", "C", "C", "C", "C", "C", "C", "C", "C", "C", "C", "C", "C", "C", "C", "C", "C", "C", "C", "C", "C", "C", "C", "C", "C", "C", "C", "C", "C", "C", "C", "C", "C", "C", "C", "C", "C", "C", "C", "C", "C", "C", "C", "C", "C", "C", "C", "C", "C", "C", "C", "C", "C", "C", "C", "C", "C", "C", "C", "C", "C", "C", "C", "C", "C", "C", "C", "C", "C", "C", "C", "C", "C", "C", "C", "C", "C", "C", "C", "C", "C", "C", "C", "C", "Al", "Al", "Al", "Al", "Al", "Al", "Al", "Al", "Al", "Al", "Al", "Al", "Al", "Al", "Al", "Al", "Al", "Al", "Al"], "cartesian_positions_angstrom": [[-4.945, -3.702, -10.658], [-4.95, -6.507, -10.648], [-2.441, -2.236, -10.608], [-2.427, -5.09, -10.612], [-4.959, -0.835, -10.592], [-1.262, -3.402, -8.33], [-6.284, -6.941, -8.314], [-3.768, -3.373, -8.296], [-3.772, -6.963, -8.294], [-6.286, -5.342, -6.967], [-3.776, -5.34, -6.96], [-1.253, -1.785, -6.958], [-3.776, -1.78, -6.958], [-2.51, -4.464, -6.935], [-2.515, -0.904, -6.937], [-5.032, -4.464, -6.924], [-5.028, -0.901, -6.926], [-5.032, -7.114, -5.676], [-1.245, -2.671, -5.666], [-5.026, -3.562, -5.662], [-6.291, -6.228, -5.671], [-3.772, -2.667, -5.671], [-3.772, -6.226, -5.668], [0.002, 0.001, -5.662], [-2.511, -3.554, -5.665], [-2.514, -0.892, -4.414], [-1.252, -1.777, -4.409], [-6.293, -5.343, -4.409], [-3.774, -5.342, -4.407], [-3.776, -1.777, -4.414], [-5.035, -4.446, -4.404], [-5.03, -0.891, -4.408], [-2.514, -4.444, -4.405], [-5.036, -3.561, -3.147], [-6.294, -6.231, -3.147], [-2.518, -3.561, -3.147], [-3.777, -6.231, -3.147], [-2.518, 0.0, -3.147], [-3.777, -2.67, -3.147], [0.0, 0.0, -3.147], [-1.259, -2.67, -3.147], [-3.777, -1.78, -1.888], [-5.036, -4.451, -1.888], [-1.259, -1.78, -1.888], [-2.518, -4.451, -1.888], [-3.777, -5.341, -1.888], [-2.518, -0.89, -1.888], [-6.294, -5.341, -1.888], [-5.036, -0.89, -1.888], [-2.518, 0.0, -0.629], [-3.777, -2.67, -0.629], [0.0, 0.0, -0.629], [-1.259, -2.67, -0.629], [-2.518, -3.561, -0.629], [-3.777, -6.231, -0.629], [-5.036, -3.561, -0.629], [-6.294, -6.231, -0.629], [-3.777, -5.341, 0.629], [-2.518, -0.89, 0.629], [-6.294, -5.341, 0.629], [-5.036, -0.89, 0.629], [-1.259, -1.78, 0.629], [-2.518, -4.451, 0.629], [-3.777, -1.78, 0.629], [-5.036, -4.451, 0.629], [-2.518, -3.561, 1.888], [-3.777, -6.231, 1.888], [-5.036, -3.561, 1.888], [-6.294, -6.231, 1.888], [0.0, 0.0, 1.888], [-1.259, -2.67, 1.888], [-2.518, 0.0, 1.888], [-3.777, -2.67, 1.888], [-1.259, -1.78, 3.147], [-2.518, -4.451, 3.147], [-3.777, -1.78, 3.147], [-5.036, -4.451, 3.147], [-6.294, -5.341, 3.147], [-5.036, -0.89, 3.147], [-3.777, -5.341, 3.147], [-2.518, -0.89, 3.147], [-7.552, -7.121, 4.403], [-5.036, -3.561, 4.408], [-2.516, -3.559, 4.405], [-3.777, -2.667, 4.409], [-3.774, -6.228, 4.409], [-5.033, -7.119, 4.406], [-1.258, -2.67, 4.408], [-6.294, -6.226, 4.411], [-5.039, -0.888, 5.663], [-1.263, -1.785, 5.668], [-2.519, -4.445, 5.67], [-5.036, -4.45, 5.669], [-3.779, -5.343, 5.668], [-3.778, -1.779, 5.669], [-2.52, -0.889, 5.663], [-6.295, -5.342, 5.674], [-2.523, -7.102, 6.922], [-5.04, -7.106, 6.927], [-5.036, -3.542, 6.929], [-2.523, -3.54, 6.935], [-3.781, -2.66, 6.96], [-6.298, -6.229, 6.959], [-1.262, -2.67, 6.965], [-3.783, -6.232, 6.955], [-1.264, -1.066, 8.295], [-3.774, -1.026, 8.286], [-3.775, -4.629, 8.289], [-6.28, -4.613, 8.323], [-5.107, -0.141, 10.58], [-5.126, -3.015, 10.597], [-5.114, -5.87, 10.59], [-2.602, -1.602, 10.626], [-2.609, -4.41, 10.653], [-6.804, -5.854, 12.876], [-4.304, -4.422, 12.877], [-1.766, -2.998, 12.901], [-4.3, -1.571, 12.869], [-1.771, -0.156, 12.87], [-3.424, -0.158, 15.163], [-3.444, -5.849, 15.131], [-5.942, -4.426, 15.156], [-3.437, -2.996, 15.165], [-0.918, -1.57, 15.156]]}, "structure_relaxed_in_r2scan": {"lattice_angstrom": [[-5.035, 0.0, 0.0], [-2.518, -7.121, 0.0], [-2.566, -0.768, 28.131]], "species": ["Al", "Al", "Al", "Al", "Al", "Al", "Al", "Al", "Al", "C", "C", "C", "C", "C", "C", "C", "C", "C", "C", "C", "C", "C", "C", "C", "C", "C", "C", "C", "C", "C", "C", "C", "C", "C", "C", "C", "C", "C", "C", "C", "C", "C", "C", "C", "C", "C", "C", "C", "C", "C", "C", "C", "C", "C", "C", "C", "C", "C", "C", "C", "C", "C", "C", "C", "C", "C", "C", "C", "C", "C", "C", "C", "C", "C", "C", "C", "C", "C", "C", "C", "C", "C", "C", "C", "C", "C", "C", "C", "C", "C", "C", "C", "C", "C", "C", "C", "C", "C", "C", "C", "C", "C", "C", "C", "C", "Al", "Al", "Al", "Al", "Al", "Al", "Al", "Al", "Al", "Al", "Al", "Al", "Al", "Al", "Al", "Al", "Al", "Al", "Al"], "cartesian_positions_angstrom": [[-5.008, -3.689, -10.664], [-5.01, -6.529, -10.658], [-2.501, -2.25, -10.554], [-2.506, -5.112, -10.509], [-5.016, -0.835, -10.597], [-1.259, -3.356, -8.292], [-6.289, -6.908, -8.296], [-3.767, -3.352, -8.289], [-3.772, -6.912, -8.293], [-6.296, -5.343, -6.954], [-3.774, -5.34, -6.948], [-1.259, -1.784, -6.954], [-3.775, -1.783, -6.949], [-2.516, -4.465, -6.931], [-2.517, -0.909, -6.936], [-5.036, -4.476, -6.928], [-5.034, -0.916, -6.928], [-5.037, -7.128, -5.668], [-1.257, -2.678, -5.671], [-5.036, -3.567, -5.666], [-6.292, -6.233, -5.67], [-3.782, -2.676, -5.665], [-3.778, -6.241, -5.672], [0.004, -0.003, -5.668], [-2.52, -3.562, -5.664], [-2.52, -0.898, -4.404], [-1.26, -1.783, -4.412], [-6.295, -5.342, -4.41], [-3.777, -5.348, -4.413], [-3.781, -1.78, -4.409], [-5.034, -4.456, -4.404], [-5.038, -0.894, -4.406], [-2.521, -4.454, -4.402], [-5.036, -3.561, -3.147], [-6.294, -6.231, -3.147], [-2.518, -3.561, -3.147], [-3.777, -6.231, -3.147], [-2.518, 0.0, -3.147], [-3.777, -2.67, -3.147], [0.0, 0.0, -3.147], [-1.259, -2.67, -3.147], [-3.777, -1.78, -1.888], [-5.036, -4.451, -1.888], [-1.259, -1.78, -1.888], [-2.518, -4.451, -1.888], [-3.777, -5.341, -1.888], [-2.518, -0.89, -1.888], [-6.294, -5.341, -1.888], [-5.036, -0.89, -1.888], [-2.518, 0.0, -0.629], [-3.777, -2.67, -0.629], [0.0, 0.0, -0.629], [-1.259, -2.67, -0.629], [-2.518, -3.561, -0.629], [-3.777, -6.231, -0.629], [-5.036, -3.561, -0.629], [-6.294, -6.231, -0.629], [-3.777, -5.341, 0.629], [-2.518, -0.89, 0.629], [-6.294, -5.341, 0.629], [-5.036, -0.89, 0.629], [-1.259, -1.78, 0.629], [-2.518, -4.451, 0.629], [-3.777, -1.78, 0.629], [-5.036, -4.451, 0.629], [-2.518, -3.561, 1.888], [-3.777, -6.231, 1.888], [-5.036, -3.561, 1.888], [-6.294, -6.231, 1.888], [0.0, 0.0, 1.888], [-1.259, -2.67, 1.888], [-2.518, 0.0, 1.888], [-3.777, -2.67, 1.888], [-1.259, -1.78, 3.147], [-2.518, -4.451, 3.147], [-3.777, -1.78, 3.147], [-5.036, -4.451, 3.147], [-6.294, -5.341, 3.147], [-5.036, -0.89, 3.147], [-3.777, -5.341, 3.147], [-2.518, -0.89, 3.147], [-7.555, -7.12, 4.405], [-5.037, -3.559, 4.406], [-2.517, -3.562, 4.41], [-3.776, -2.674, 4.406], [-3.778, -6.232, 4.408], [-5.034, -7.123, 4.409], [-1.262, -2.672, 4.408], [-6.294, -6.236, 4.404], [-5.034, -0.894, 5.665], [-1.261, -1.778, 5.668], [-2.518, -4.458, 5.669], [-5.038, -4.45, 5.668], [-3.781, -5.34, 5.667], [-3.776, -1.783, 5.667], [-2.52, -0.891, 5.67], [-6.291, -5.343, 5.663], [-2.524, -7.102, 6.926], [-5.04, -7.108, 6.935], [-5.029, -3.546, 6.932], [-2.512, -3.542, 6.929], [-3.771, -2.671, 6.952], [-6.299, -6.234, 6.949], [-1.252, -2.671, 6.952], [-3.782, -6.234, 6.95], [-1.269, -1.107, 8.297], [-3.785, -1.101, 8.295], [-3.784, -4.664, 8.289], [-6.293, -4.661, 8.292], [-5.066, -0.164, 10.611], [-5.057, -3.009, 10.517], [-5.057, -5.87, 10.538], [-2.55, -1.595, 10.648], [-2.551, -4.431, 10.669], [-6.756, -5.86, 12.926], [-4.272, -4.431, 12.878], [-1.734, -3.018, 12.939], [-4.254, -1.584, 12.892], [-1.746, -0.16, 12.913], [-3.359, -0.185, 15.242], [-3.368, -5.872, 15.193], [-5.862, -4.46, 15.25], [-3.378, -3.032, 15.21], [-0.837, -1.607, 15.212]]}}, {"contact_face": "(100)", "contact_strains_percent": [-0.3, -6.0], "area_angstrom2": 44.8, "formula": "C120Al38", "electron_barrier_eV": 4.28, "hole_barrier_eV": 1.01, "interface_energy_J_per_m2": 3.15, "k_mesh": [4, 4, 1], "largest_force_eV_per_angstrom": 0.307, "relaxation_settled": true, "thickest_mixed_layer_angstrom": 0.0, "contact_atoms": 38, "contact_atoms_over_3.6_angstrom_from_the_semiconductors": 28, "structure_from_the_learned_potential": {"lattice_angstrom": [[-5.035, 3.561, 0.0], [-2.518, -7.121, 0.0], [-1.164, 4.255, 29.499]], "species": ["Al", "Al", "Al", "Al", "Al", "Al", "Al", "Al", "Al", "Al", "C", "C", "C", "C", "C", "C", "C", "C", "C", "C", "C", "C", "C", "C", "C", "C", "C", "C", "C", "C", "C", "C", "C", "C", "C", "C", "C", "C", "C", "C", "C", "C", "C", "C", "C", "C", "C", "C", "C", "C", "C", "C", "C", "C", "C", "C", "C", "C", "C", "C", "C", "C", "C", "C", "C", "C", "C", "C", "C", "C", "C", "C", "C", "C", "C", "C", "C", "C", "C", "C", "C", "C", "C", "C", "C", "C", "C", "C", "C", "C", "C", "C", "C", "C", "C", "C", "C", "C", "C", "C", "C", "C", "C", "C", "C", "C", "C", "C", "C", "C", "C", "C", "C", "C", "C", "C", "C", "C", "C", "C", "C", "C", "C", "C", "C", "C", "C", "C", "C", "C", "Al", "Al", "Al", "Al", "Al", "Al", "Al", "Al", "Al", "Al", "Al", "Al", "Al", "Al", "Al", "Al", "Al", "Al", "Al", "Al", "Al", "Al", "Al", "Al", "Al", "Al", "Al", "Al"], "cartesian_positions_angstrom": [[-6.401, -2.755, -10.665], [-5.145, 0.809, -10.666], [-5.139, -5.111, -10.632], [-3.881, -1.573, -10.647], [-1.379, -0.384, -10.59], [-2.619, -3.934, -10.589], [-3.953, -3.282, -8.247], [-2.727, 0.629, -8.225], [-6.074, 0.262, -8.219], [-2.35, -6.514, -8.203], [-5.017, 2.634, -6.953], [-3.745, 1.816, -6.953], [-1.257, -1.756, -6.953], [-5.055, -0.928, -6.949], [-2.52, -0.916, -6.947], [-3.785, -1.753, -6.953], [-5.013, -4.444, -6.941], [-2.516, -4.445, -6.898], [-6.316, -1.772, -6.921], [-3.762, -5.325, -6.928], [-5.035, 0.002, -5.679], [-3.765, 0.894, -5.685], [-2.526, -3.542, -5.656], [-2.515, -0.003, -5.672], [-1.26, -2.664, -5.665], [-5.026, -3.55, -5.667], [-6.297, -2.683, -5.668], [-3.779, -2.658, -5.662], [-1.246, 0.877, -5.674], [-5.025, 3.548, -5.664], [-5.035, -0.886, -4.411], [-5.032, -4.447, -4.407], [-3.775, 1.781, -4.413], [-3.773, -5.342, -4.41], [-2.517, -4.446, -4.404], [-1.256, -1.775, -4.401], [-3.776, -1.771, -4.407], [-6.293, -1.779, -4.41], [-5.033, 2.671, -4.407], [-2.516, -0.885, -4.403], [-2.518, 0.0, -3.147], [-3.777, -2.67, -3.147], [-5.036, -3.561, -3.147], [-3.777, 0.89, -3.147], [0.0, 0.0, -3.147], [-1.259, -2.67, -3.147], [-2.518, -3.561, -3.147], [-1.259, 0.89, -3.147], [-5.036, 0.0, -3.147], [-6.294, -2.67, -3.147], [-3.777, -5.341, -1.888], [-2.518, -0.89, -1.888], [-3.777, -1.78, -1.888], [-5.036, -4.451, -1.888], [-6.294, -1.78, -1.888], [-5.036, 2.67, -1.888], [-1.259, -1.78, -1.888], [-2.518, -4.451, -1.888], [-3.777, 1.78, -1.888], [-5.036, -0.89, -1.888], [-2.518, -3.561, -0.629], [-1.259, 0.89, -0.629], [-2.518, 0.0, -0.629], [-3.777, -2.67, -0.629], [-5.036, 0.0, -0.629], [-6.294, -2.67, -0.629], [0.0, 0.0, -0.629], [-1.259, -2.67, -0.629], [-5.036, -3.561, -0.629], [-3.777, 0.89, -0.629], [-1.259, -1.78, 0.629], [-2.518, -4.451, 0.629], [-3.777, -5.341, 0.629], [-2.518, -0.89, 0.629], [-3.777, 1.78, 0.629], [-5.036, -0.89, 0.629], [-6.294, -1.78, 0.629], [-5.036, 2.67, 0.629], [-3.777, -1.78, 0.629], [-5.036, -4.451, 0.629], [0.0, 0.0, 1.888], [-1.259, -2.67, 1.888], [-2.518, -3.561, 1.888], [-1.259, 0.89, 1.888], [-5.036, -3.561, 1.888], [-3.777, 0.89, 1.888], [-5.036, 0.0, 1.888], [-6.294, -2.67, 1.888], [-2.518, 0.0, 1.888], [-3.777, -2.67, 1.888], [-6.294, -1.78, 3.147], [-5.036, 2.67, 3.147], [-1.259, -1.78, 3.147], [-2.518, -4.451, 3.147], [-3.777, -1.78, 3.147], [-5.036, -4.451, 3.147], [-3.777, 1.78, 3.147], [-5.036, -0.89, 3.147], [-3.777, -5.341, 3.147], [-2.518, -0.89, 3.147], [-1.263, 0.887, 4.406], [-2.519, -3.568, 4.404], [-5.029, -0.015, 4.403], [-3.774, -2.669, 4.408], [-1.255, -2.683, 4.399], [-5.038, -3.551, 4.406], [-3.772, 0.884, 4.399], [-2.522, -7.123, 4.418], [-6.298, -2.666, 4.415], [-2.516, -0.009, 4.414], [-3.788, -5.323, 5.654], [-5.042, -4.439, 5.658], [-5.046, 2.656, 5.666], [-2.524, -4.446, 5.674], [-1.258, -1.806, 5.665], [-2.508, -0.907, 5.67], [-3.771, 1.784, 5.663], [-3.775, -1.792, 5.68], [-5.026, -0.892, 5.686], [-6.302, -1.778, 5.688], [-1.269, 0.893, 6.894], [-0.032, 0.01, 6.914], [-2.504, 0.002, 6.924], [-5.052, -3.535, 6.948], [-3.751, 0.884, 6.934], [-6.323, -2.708, 6.959], [-3.784, -2.7, 6.959], [-2.526, -3.547, 6.964], [-5.008, 0.027, 6.961], [-1.25, -2.715, 6.96], [-1.089, -1.174, 8.209], [-2.298, -5.078, 8.231], [-3.986, -1.149, 8.233], [-5.199, -5.079, 8.241], [-3.79, -5.623, 10.579], [-2.541, -2.07, 10.571], [-5.044, -3.257, 10.636], [-5.039, 2.688, 10.64], [-6.305, -0.881, 10.637], [-3.787, 0.33, 10.612], [-3.151, -3.845, 12.644], [-6.921, -2.65, 12.669], [-3.144, 2.09, 12.692], [-1.893, -0.283, 12.616], [-5.67, 0.911, 12.659], [-4.401, -1.461, 12.677], [-3.783, -5.616, 14.709], [-5.047, 2.69, 14.732], [-3.783, 0.314, 14.769], [-2.525, -2.055, 14.718], [-6.3, -0.872, 14.744], [-5.042, -3.238, 14.773], [-1.887, -0.277, 16.806], [-5.657, 0.908, 16.803], [-4.407, -1.465, 16.868], [-3.152, -3.837, 16.81], [-6.914, -2.647, 16.814], [-3.152, 2.088, 16.839]]}, "structure_relaxed_in_r2scan": {"lattice_angstrom": [[-5.035, 3.561, 0.0], [-2.518, -7.121, 0.0], [-1.415, 4.542, 29.45]], "species": ["Al", "Al", "Al", "Al", "Al", "Al", "Al", "Al", "Al", "Al", "C", "C", "C", "C", "C", "C", "C", "C", "C", "C", "C", "C", "C", "C", "C", "C", "C", "C", "C", "C", "C", "C", "C", "C", "C", "C", "C", "C", "C", "C", "C", "C", "C", "C", "C", "C", "C", "C", "C", "C", "C", "C", "C", "C", "C", "C", "C", "C", "C", "C", "C", "C", "C", "C", "C", "C", "C", "C", "C", "C", "C", "C", "C", "C", "C", "C", "C", "C", "C", "C", "C", "C", "C", "C", "C", "C", "C", "C", "C", "C", "C", "C", "C", "C", "C", "C", "C", "C", "C", "C", "C", "C", "C", "C", "C", "C", "C", "C", "C", "C", "C", "C", "C", "C", "C", "C", "C", "C", "C", "C", "C", "C", "C", "C", "C", "C", "C", "C", "C", "C", "Al", "Al", "Al", "Al", "Al", "Al", "Al", "Al", "Al", "Al", "Al", "Al", "Al", "Al", "Al", "Al", "Al", "Al", "Al", "Al", "Al", "Al", "Al", "Al", "Al", "Al", "Al", "Al"], "cartesian_positions_angstrom": [[-6.05, -2.708, -10.499], [-4.796, 0.811, -10.519], [-4.79, -5.097, -10.538], [-3.54, -1.541, -10.496], [-1.042, -0.361, -10.512], [-2.319, -3.92, -10.529], [-4.147, -3.232, -8.337], [-2.93, 0.536, -8.334], [-6.154, 0.242, -8.196], [-2.476, -6.446, -8.196], [-5.023, 2.633, -6.939], [-3.756, 1.815, -6.94], [-1.259, -1.751, -6.939], [-5.063, -0.936, -6.922], [-2.526, -0.93, -6.947], [-3.798, -1.755, -6.937], [-5.009, -4.474, -6.922], [-2.52, -4.464, -6.88], [-6.318, -1.768, -6.886], [-3.763, -5.333, -6.904], [-5.038, 0.014, -5.677], [-3.768, 0.879, -5.676], [-2.523, -3.534, -5.656], [-2.517, -0.0, -5.679], [-1.259, -2.667, -5.66], [-5.027, -3.553, -5.669], [-6.294, -2.699, -5.656], [-3.78, -2.667, -5.662], [-1.249, 0.864, -5.661], [-5.03, 3.547, -5.656], [-5.035, -0.889, -4.411], [-5.033, -4.454, -4.41], [-3.774, 1.781, -4.408], [-3.778, -5.344, -4.407], [-2.519, -4.454, -4.403], [-1.26, -1.778, -4.404], [-3.776, -1.769, -4.406], [-6.293, -1.778, -4.405], [-5.035, 2.657, -4.401], [-2.515, -0.89, -4.409], [-2.518, 0.0, -3.147], [-3.777, -2.67, -3.147], [-5.036, -3.561, -3.147], [-3.777, 0.89, -3.147], [0.0, 0.0, -3.147], [-1.259, -2.67, -3.147], [-2.518, -3.561, -3.147], [-1.259, 0.89, -3.147], [-5.036, 0.0, -3.147], [-6.294, -2.67, -3.147], [-3.777, -5.341, -1.888], [-2.518, -0.89, -1.888], [-3.777, -1.78, -1.888], [-5.036, -4.451, -1.888], [-6.294, -1.78, -1.888], [-5.036, 2.67, -1.888], [-1.259, -1.78, -1.888], [-2.518, -4.451, -1.888], [-3.777, 1.78, -1.888], [-5.036, -0.89, -1.888], [-2.518, -3.561, -0.629], [-1.259, 0.89, -0.629], [-2.518, 0.0, -0.629], [-3.777, -2.67, -0.629], [-5.036, 0.0, -0.629], [-6.294, -2.67, -0.629], [0.0, 0.0, -0.629], [-1.259, -2.67, -0.629], [-5.036, -3.561, -0.629], [-3.777, 0.89, -0.629], [-1.259, -1.78, 0.629], [-2.518, -4.451, 0.629], [-3.777, -5.341, 0.629], [-2.518, -0.89, 0.629], [-3.777, 1.78, 0.629], [-5.036, -0.89, 0.629], [-6.294, -1.78, 0.629], [-5.036, 2.67, 0.629], [-3.777, -1.78, 0.629], [-5.036, -4.451, 0.629], [0.0, 0.0, 1.888], [-1.259, -2.67, 1.888], [-2.518, -3.561, 1.888], [-1.259, 0.89, 1.888], [-5.036, -3.561, 1.888], [-3.777, 0.89, 1.888], [-5.036, 0.0, 1.888], [-6.294, -2.67, 1.888], [-2.518, 0.0, 1.888], [-3.777, -2.67, 1.888], [-6.294, -1.78, 3.147], [-5.036, 2.67, 3.147], [-1.259, -1.78, 3.147], [-2.518, -4.451, 3.147], [-3.777, -1.78, 3.147], [-5.036, -4.451, 3.147], [-3.777, 1.78, 3.147], [-5.036, -0.89, 3.147], [-3.777, -5.341, 3.147], [-2.518, -0.89, 3.147], [-1.26, 0.888, 4.404], [-2.519, -3.555, 4.403], [-5.038, -0.0, 4.41], [-3.777, -2.67, 4.409], [-1.26, -2.679, 4.403], [-5.038, -3.55, 4.406], [-3.778, 0.884, 4.408], [-2.517, -7.119, 4.405], [-6.295, -2.669, 4.411], [-2.518, -0.0, 4.405], [-3.781, -5.308, 5.651], [-5.04, -4.444, 5.663], [-5.04, 2.649, 5.66], [-2.517, -4.44, 5.664], [-1.257, -1.786, 5.652], [-2.512, -0.909, 5.662], [-3.773, 1.794, 5.662], [-3.78, -1.772, 5.673], [-5.033, -0.895, 5.686], [-6.299, -1.764, 5.675], [-1.258, 0.894, 6.881], [-0.018, 0.025, 6.888], [-2.503, 0.02, 6.902], [-5.054, -3.526, 6.937], [-3.753, 0.874, 6.917], [-6.314, -2.708, 6.924], [-3.786, -2.697, 6.943], [-2.52, -3.523, 6.941], [-5.016, 0.046, 6.942], [-1.249, -2.702, 6.934], [-1.216, -1.12, 8.18], [-2.38, -5.11, 8.197], [-4.196, -1.243, 8.355], [-5.372, -5.028, 8.322], [-3.667, -5.418, 10.532], [-2.407, -1.844, 10.516], [-4.914, -3.033, 10.465], [-4.889, 2.908, 10.484], [-6.152, -0.679, 10.506], [-3.65, 0.539, 10.511], [-3.041, -3.607, 12.564], [-6.816, -2.426, 12.56], [-3.039, 2.328, 12.608], [-1.781, -0.058, 12.562], [-5.555, 1.132, 12.565], [-4.302, -1.241, 12.589], [-3.67, -5.366, 14.713], [-4.935, 2.954, 14.705], [-3.68, 0.551, 14.729], [-2.425, -1.81, 14.716], [-6.198, -0.622, 14.715], [-4.933, -2.986, 14.724], [-1.807, 0.005, 16.873], [-5.57, 1.201, 16.824], [-4.323, -1.187, 16.876], [-3.054, -3.551, 16.879], [-6.839, -2.369, 16.843], [-3.057, 2.386, 16.868]]}}], "run_times": ["structure search with the learned potential PET-MAD, 3 runs (124 to 158 atoms): 872 to 1,187 s each on 16 vCPUs (AMD EPYC).", "r²SCAN relaxation in our DFT code, 2 runs (124 to 158 atoms): 110 to 167 s each on 16 vCPUs (AMD EPYC, Intel Xeon).", "r²SCAN single point in our DFT code (124 atoms): 102 s on 16 vCPUs (AMD EPYC).", "r²SCAN single point in our DFT code (158 atoms): 49 s on 16 vCPUs (AMD EPYC)."]}